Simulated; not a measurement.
{"formula": "Ba4As2BrCl", "space_group": "P2/m", "property": "electric field gradients and quadrupole couplings", "method": {"name": "r²SCAN+rVV10", "program": "dft", "known_error": "In our tests on 74 crystals, 83 quadrupole couplings of various elements lay typically 10% from the measured ones, and within 25% four times in five, though small ones can be far off."}, "notes": ["The gradients are for atoms at rest. Vzz is the tensor's principal value of largest size. A coupling is the size of eQVzz/h, for the isotope's tabulated quadrupole moment Q (Stone, IAEA, INDC(NDS)-0833, 2021). A site's number counts its element's sites in the structure's order.", "The remaining notes are on the crystal's structure and ground state.", "The gap in r²SCAN+rVV10 is typically 20 to 30% too narrow, by our tests."], "values": {"sites": {"Ba1": {"Vzz_1e21_V_per_m2": 4.89, "asymmetry": 0.18, "isotope": "137Ba", "quadrupole_coupling_size_MHz": 27.9, "highest_NQR_line_MHz": 14.0}, "Ba2": {"Vzz_1e21_V_per_m2": 4.98, "asymmetry": 0.19, "isotope": "137Ba", "quadrupole_coupling_size_MHz": 28.4, "highest_NQR_line_MHz": 14.3}, "As1": {"Vzz_1e21_V_per_m2": 3.38, "asymmetry": 0.05, "isotope": "75As", "quadrupole_coupling_size_MHz": 25.4, "highest_NQR_line_MHz": 12.7}, "As2": {"Vzz_1e21_V_per_m2": 3.39, "asymmetry": 0.04, "isotope": "75As", "quadrupole_coupling_size_MHz": 25.5, "highest_NQR_line_MHz": 12.7}, "Br": {"Vzz_1e21_V_per_m2": -3.49, "asymmetry": 0.1, "isotope": "79Br", "quadrupole_coupling_size_MHz": 26.0, "highest_NQR_line_MHz": 13.0}, "Cl": {"Vzz_1e21_V_per_m2": -1.31, "asymmetry": 0.11, "Vzz_axis": "at 52° to its shortest bond (to Ba)", "isotope": "35Cl", "quadrupole_coupling_size_MHz": 2.6, "highest_NQR_line_MHz": 1.3}}}, "structure": {"cell": {"a": 8.218, "b": 4.744, "c": 8.076, "beta": 109.82}, "sites": [["Ba", "2m", 0.2608, 0, 0.7751], ["Ba", "2n", 0.2446, 0.5, 0.2266], ["As", "1a", 0, 0, 0], ["As", "1e", 0.5, 0.5, 0], ["Br", "1f", 0, 0.5, 0.5], ["Cl", "1g", 0.5, 0, 0.5]], "relaxed_in": "r²SCAN+rVV10", "starting_structure": "a calculated one from the Alexandria database"}, "ground_state": {"method": "r²SCAN+rVV10", "program": "dft", "energy_above_hull_meV_per_atom": 3, "magnetic_order": "none"}, "notes_on_the_results": {"notes": ["By Löwdin's projections, Cl's p orbital along the axis of Vzz holds 1.84 electrons, and the two across it 1.83 each on average. These counts move charge from anions to cations, so they compare only between sites with like neighbours, and to about 0.03 electron. In our tests an imbalance of under 0.2 electron followed the gradient poorly."]}, "run_times": {"this_property": ["r²SCAN+rVV10 single point with electric field gradients (8 atoms, 140 k-points): 31 s on 4 vCPUs (Intel Xeon).", "r²SCAN+rVV10 single point (8 atoms, 140 k-points): 39 s on 4 vCPUs (Intel Xeon).", "Together these used 4.7 vCPU-minutes."]}}